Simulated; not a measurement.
{"title": "On amorphous SiO₂ with 4.1 F per nm², SOCl₂ hands one Cl to one Si atom, and leaves with one of the surface's halogen atoms", "sort": "barrier of a ligand exchange", "process": "A model of a step in thermal atomic layer etching. Materials and reagents are varied systematically, so this pair needn't be a known or workable etch.", "equation": "F* + SOCl₂ → Cl* + SOFCl", "notation": "A star marks what is bound to the surface. Each gas is the one written molecule, though some would condense or form dimers, as those of Al and Ga do strongly.", "surface": "amorphous SiO₂ with 4.1 F per nm². The reacting atom is one of the top Si atoms, chosen for its bonds to F. It starts with 3 O and 1 F as neighbours, of which 1 F is terminal. Only paths that hand the ligand to that atom were searched.", "series": [{"series": "On fluorides and fluorinated surfaces, SOCl₂ hands one Cl to a metal atom, and leaves with one of the surface's halogen atoms", "what_changes": "the surface", "here": "amorphous SiO₂ with 4.1 F per nm²"}, {"series": "On amorphous SiO₂ with 4.1 F per nm², a reagent hands one Cl to one Si atom, and leaves with one of the surface's halogen atoms", "what_changes": "the reagent", "here": "SOCl₂"}], "method": {"slab": "The slab was cut from a glass that the learned potential PET-MAD-S 1.6 quenched from the melt, and that r²SCAN+rVV10 relaxed to zero stress. Its lower part is held, and the cut bonds there are capped with H or OH. That potential chose which silanols to condense, and annealed the top, and r²SCAN+rVV10 then chose among several forms. F took the place of every silanol's OH, and one Si bears two. A search with that potential then led to a lower form of its top, which DFT confirmed and relaxed. For this record DFT relaxed all but the 43 held atoms of the slab's 95 (Si₂₉H₆O₅₄F₆), in a periodic cell of 12.05 by 12.04 Å at 91° (1.45 nm²) that is 27.5 Å high.", "dft": "Plane-wave PAW DFT, with a cutoff of 570 eV (around which the plane waves fade out), the Γ point alone, Gaussian smearing of 0.02 eV and a dipole correction. Each gas is one molecule in a box, at the same cutoff. Structures were converged on r²SCAN+rVV10's own forces, to 0.03 eV/Å unless a doubt says otherwise, by our optimiser, in which a learned potential only chooses the next point. Each energy is then a single point with a search for lower electronic states, magnetic ones included. The values in HSE06-D3(BJ), rev-vdW-DF2, RPBE and ωB97M-V are such single points on r²SCAN+rVV10's structures, and not those methods' own minima or saddles. RPBE has no dispersion term, so can put a state that dispersion binds, as it does a large adsorbed molecule, far too high.", "search": "Paths were searched with the potential PET-MAD (PET-MAD-S 1.6, learned from r²SCAN without spin), with D3(BJ) added. From 2 choices of reacting atoms it relaxed 271 poses with the bonds half made, tried to climb from 37 of them to saddles, and drove the bonds from 20 other starts, and found 23 paths, repeats included. 6 of the lowest paths were then tried in DFT. The record gives one that runs downhill from the gas if there is one, and otherwise the lowest, preferring those without side reactions. Each saddle has a negative curvature in DFT, and was followed down on both sides. A lower path, or another reaction altogether, may exist. Any barrier between the gas and the path's start wasn't searched for in DFT. Where a path's products lie above its saddle, it was ranked mostly by their energy in the potential. The potential also searched for deeper bound states, from about 30 starts in which the ligand had already passed. By the potential, none was deep enough for its rise to the products to exceed the path's largest.", "clusters": "A value “on a cluster” is the slab's in ωB97M-V, plus the named method's less ωB97M-V's on H3Cl2FO4SSi, which is cut from each structure around the reacting atoms, with H on its 3 cut bonds. A gas is its own cluster. Those runs are the DFT code's, all-electron and scalar-relativistic, with the functionals in x2c-TZVPPall with added diffuse functions, and with no counterpoise correction. CCSD(T) is on restricted Hartree–Fock orbitals, with a frozen core and frozen natural orbitals, in x2c-TZVPPall, and MP2 adds the step to x2c-QZVPPall with diffuse functions, without extrapolating. Whatever the cluster leaves out, such as most of a molecule's binding by dispersion, stays the hybrid's. As a test of the cut, the change from r²SCAN+rVV10 to ωB97M-V in the barrier differs by 0.05 eV between cluster and slab, or 2% of that value.", "zero_point_terms": "They are harmonic, from the vibrations of 9 atoms at and around the reacting bonds, with all the others held.", "warnings": "The optimiser's points go through the program's interface for dynamics, which can warn of a trajectory's energy whenever the search jumps to an unrelated structure. A real change of electronic state at a given structure shows against its single point, and is then listed as a doubt."}, "known_errors": ["This sort missed our check against the temperatures at which chlorosilanes begin to exchange Cl for F on fluoride powders, which tests only an order. Over 14 cases, the path's highest point over the free reagent in r²SCAN+rVV10 put 16 of 22 like pairs (73%) in the measured order, where the mark was 75% and chance gives 50%. No other reagent or sort of surface was tested. Si(CH₃)₄, which doesn't react, lay above SiCl₄ on 5 of the 5 fluorides that have both values, where the mark was 5 of 6. No single step's measured barrier was found.", "A search with twice the effort and another seed led DFT to a highest saddle or a product over 0.1 eV lower in 8 of 28 repeated cases (by up to 1.19 eV), and to another sort of outcome in 3. On bare oxides alone, it found a lower one in 4 of 7. A finer k-mesh changed 14 cases' energies by 0.003 eV on average (0.4% of their mean size), and by at most 0.01.", "Molecules and crystals passed our check of the changes between like cases, against measured or tabulated enthalpies, which include the vibrations that these energies lack. r²SCAN+rVV10's mean errors, with their shares of the enthalpies' mean size, were 0.17 eV (5%) for 19 sublimations of halides, 0.10 eV (9%) for 13 gaseous dimers and adducts, 0.31 eV (33%) for 9 gas reactions that each exchange two to four F for Cl (half of it from InF₃ alone) and 0.33 eV (35%) for 4 reactions that form gaseous acetylacetonates. In the first two groups its values mostly lie above the enthalpies. On r²SCAN+rVV10's structures the four shares were 4, 8, 50 and 52% in HSE06-D3(BJ); 11, 10, 39 and 46% in rev-vdW-DF2; 43, 42, 41 and 53% in RPBE; 4, 5, 35 and 24% in ωB97M-V.", "Energies are electronic ones, extrapolated to no smearing, with no zero-point, thermal or entropy terms and no spin–orbit coupling. They hold for this slab and coverage, and the slab's size wasn't varied for this case."], "reacting_bonds": {"site_and_mechanism": "S goes to a terminal F of the same Si atom", "bonds_to_form": ["Cl98–Si75", "S96–F90"], "bonds_to_break": ["S96–Cl98"], "bonds_free_to_break_or_stay": ["F90–Si75"]}, "outcome": "One saddle was found on the path.", "values": [{"quantity": "barrier", "definition": "The energy of the saddle less that of the adsorbed complex. The path itself starts 0.07 eV above the latter, and no barrier between those two was calculated.", "eV": {"r²SCAN+rVV10": 2.3, "CCSD(T) on a cluster": 2.67, "HSE06-D3(BJ)": 2.55, "rev-vdW-DF2": 2.17, "RPBE": 2.17, "ωB97M-V": 2.44}, "agreement": "The slab's 4 methods with dispersion span 0.38 eV, or 17% of r²SCAN+rVV10's value.", "zero_point_term_to_add_eV": {"r²SCAN+rVV10": -0.03}}, {"quantity": "saddle's energy from the gas", "definition": "The energy of the saddle less that of the reactants apart. It's negative where the saddle lies below the gas's level.", "eV": {"r²SCAN+rVV10": 1.82, "CCSD(T) on a cluster": 2.18, "HSE06-D3(BJ)": 1.99, "rev-vdW-DF2": 1.76, "RPBE": 2.49, "ωB97M-V": 1.95}, "agreement": "The slab's 4 methods with dispersion agree on the sign, and span 0.23 eV, or 13% of r²SCAN+rVV10's value. RPBE, without dispersion, has the same sign as r²SCAN+rVV10.", "zero_point_term_to_add_eV": {"r²SCAN+rVV10": -0.02}}, {"quantity": "reverse barrier", "definition": "The energy of the saddle less that of the path's end.", "eV": {"r²SCAN+rVV10": 1.72, "CCSD(T) on a cluster": 2.07, "HSE06-D3(BJ)": 1.93, "rev-vdW-DF2": 1.46, "RPBE": 1.16, "ωB97M-V": 2.0}, "agreement": "The slab's 4 methods with dispersion span 0.54 eV, or 31% of r²SCAN+rVV10's value.", "zero_point_term_to_add_eV": {"r²SCAN+rVV10": -0.04}}, {"quantity": "largest rise", "definition": "Each method's own largest rise from one state to a later one, between the reactants and the products, among the states that it calculated. In r²SCAN+rVV10 it's from the adsorbed complex to the saddle.", "eV": {"r²SCAN+rVV10": 2.3, "CCSD(T) on a cluster": 2.67, "HSE06-D3(BJ)": 2.55, "rev-vdW-DF2": 2.17, "RPBE": 2.49, "ωB97M-V": 2.44}, "agreement": "The slab's 4 methods with dispersion span 0.38 eV, or 17% of r²SCAN+rVV10's value.", "zero_point_term_to_add_eV": {"r²SCAN+rVV10": -0.03}}, {"quantity": "adsorption energy", "definition": "The energy of the adsorbed complex less that of the reactants apart. It's negative where the gas binds, before it reacts. Only places near the reacting sites were searched.", "eV": {"r²SCAN+rVV10": -0.48, "CCSD(T) on a cluster": -0.49, "HSE06-D3(BJ)": -0.55, "rev-vdW-DF2": -0.41, "RPBE": 0.33, "ωB97M-V": -0.5}, "agreement": "The slab's 4 methods with dispersion agree on the sign, and span 0.14 eV, or 29% of r²SCAN+rVV10's value. RPBE, without dispersion, has the opposite sign to r²SCAN+rVV10.", "zero_point_term_to_add_eV": {"r²SCAN+rVV10": 0.01}}, {"quantity": "reaction energy", "definition": "The energy of the products apart less that of the reactants apart. It's negative where the step releases energy. The surface after was relaxed from this path's end, and may not be in its lowest form.", "eV": {"r²SCAN+rVV10": 0.52, "CCSD(T) on a cluster": 0.54, "HSE06-D3(BJ)": 0.45, "rev-vdW-DF2": 0.54, "RPBE": 0.53, "ωB97M-V": 0.39}, "agreement": "The slab's 4 methods with dispersion agree on the sign, and span 0.15 eV, or 29% of r²SCAN+rVV10's value. RPBE, without dispersion, has the same sign as r²SCAN+rVV10.", "zero_point_term_to_add_eV": {"r²SCAN+rVV10": -0.01}}, {"quantity": "reaction energy before anything leaves", "definition": "The energy of the path's end less that of the reactants apart.", "eV": {"r²SCAN+rVV10": 0.09, "CCSD(T) on a cluster": 0.11, "HSE06-D3(BJ)": 0.06, "rev-vdW-DF2": 0.29, "RPBE": 1.34, "ωB97M-V": -0.05}, "agreement": "The slab's 4 methods with dispersion disagree on the sign, and span 0.34 eV. RPBE, without dispersion, has the same sign as r²SCAN+rVV10.", "zero_point_term_to_add_eV": {"r²SCAN+rVV10": 0.02}}, {"quantity": "desorption energy of what leaves", "definition": "The energy of the products apart less that of the path's end. It includes the surface's relaxation afterwards, and no barrier to it was searched for.", "eV": {"r²SCAN+rVV10": 0.43, "CCSD(T) on a cluster": 0.43, "HSE06-D3(BJ)": 0.39, "rev-vdW-DF2": 0.25, "RPBE": -0.8, "ωB97M-V": 0.44}, "agreement": "The slab's 4 methods with dispersion agree on the sign, and span 0.19 eV, or 44% of r²SCAN+rVV10's value. RPBE, without dispersion, has the opposite sign to r²SCAN+rVV10.", "zero_point_term_to_add_eV": {"r²SCAN+rVV10": -0.03}}], "rate_constants": {"about": "log₁₀ of rates in s⁻¹ over one saddle at one site, by harmonic transition-state theory. Each takes its method's energies, and r²SCAN+rVV10's quantum vibrations of the atoms that the zero-point terms cover, with those under 50 cm⁻¹ raised to that. The spread is that of the methods with dispersion. It isn't the whole error, since tunnelling, other paths, anharmonic motion and the other atoms' entropy are left out. None is given where a barrier is too low for the theory, or from a molecule that the method binds by under 3kT. They haven't been checked against measurements, and aren't rates of growth or etching.", "tables": [{"of": "From the gas over the saddle. It's for a free site and an ideal gas at 1 Torr, and holds while adsorbed molecules mostly desorb again. None is given where they would mostly fill the site.", "rates": [{"celsius": 150, "log10_per_second": {"r²SCAN+rVV10": -21.3, "CCSD(T) on a cluster": -25.5, "HSE06-D3(BJ)": -23.4, "rev-vdW-DF2": -20.5, "RPBE": -29.3, "ωB97M-V": -22.8}, "spread_in_decades": 5.0}, {"celsius": 250, "log10_per_second": {"r²SCAN+rVV10": -17.0, "CCSD(T) on a cluster": -20.4, "HSE06-D3(BJ)": -18.7, "rev-vdW-DF2": -16.4, "RPBE": -23.5, "ωB97M-V": -18.2}, "spread_in_decades": 4.0}, {"celsius": 350, "log10_per_second": {"r²SCAN+rVV10": -14.1, "CCSD(T) on a cluster": -17.0, "HSE06-D3(BJ)": -15.5, "rev-vdW-DF2": -13.6, "RPBE": -19.5, "ωB97M-V": -15.1}, "spread_in_decades": 3.4}]}, {"of": "From the adsorbed complex over the saddle. The molecule can desorb instead, so this doesn't rank gases by how readily they react.", "rates": [{"celsius": 150, "log10_per_second": {"r²SCAN+rVV10": -15.1, "CCSD(T) on a cluster": -19.5, "HSE06-D3(BJ)": -18.0, "rev-vdW-DF2": -13.5, "RPBE": null, "ωB97M-V": -16.8}, "spread_in_decades": 6.0}, {"celsius": 250, "log10_per_second": {"r²SCAN+rVV10": -9.9, "CCSD(T) on a cluster": -13.5, "HSE06-D3(BJ)": -12.3, "rev-vdW-DF2": -8.6, "RPBE": null, "ωB97M-V": -11.2}, "spread_in_decades": 4.9}, {"celsius": 350, "log10_per_second": {"r²SCAN+rVV10": -6.4, "CCSD(T) on a cluster": -9.4, "HSE06-D3(BJ)": -8.4, "rev-vdW-DF2": -5.3, "RPBE": null, "ωB97M-V": -7.5}, "spread_in_decades": 4.1}]}, {"of": "Backwards from the path's end over the saddle. The molecule can desorb instead, so this doesn't rank gases by how readily they react.", "rates": [{"celsius": 150, "log10_per_second": {"r²SCAN+rVV10": -7.5, "CCSD(T) on a cluster": -11.6, "HSE06-D3(BJ)": -9.9, "rev-vdW-DF2": -4.4, "RPBE": null, "ωB97M-V": -10.8}, "spread_in_decades": 7.2}, {"celsius": 250, "log10_per_second": {"r²SCAN+rVV10": -3.6, "CCSD(T) on a cluster": -6.9, "HSE06-D3(BJ)": -5.6, "rev-vdW-DF2": -1.1, "RPBE": null, "ωB97M-V": -6.3}, "spread_in_decades": 5.8}, {"celsius": 350, "log10_per_second": {"r²SCAN+rVV10": -1.0, "CCSD(T) on a cluster": -3.8, "HSE06-D3(BJ)": -2.6, "rev-vdW-DF2": 1.1, "RPBE": null, "ωB97M-V": -3.2}, "spread_in_decades": 4.9}]}]}, "states": {"about": "All of these are r²SCAN+rVV10's, unless a key names another method. An atom's number is its place in the cell, and a bonded neighbour is any atom within about 1.3 times the sum of the covalent radii, which at a saddle can be a mere contact. Energies count from the surface before the step, with any arriving gas far away. An imaginary wavenumber is from DFT's curvature along a direction that the optimiser's model gave, so its size is a lower limit. Stiff vibrations are the harmonic ones above 1300 cm⁻¹, of the atoms around the reacting bonds alone. A slab's gap and edges are those of the whole thin slab at its k-points, surface states and underside included, so they aren't the material's own. Where a molecule has no bound empty level, its LUMO is a state of its box. The dipole is the whole cell's, and is positive where its positive end is on top.", "in_order": [{"state": "the surface before the step", "is": "a minimum", "lengths_Å": {"F90–Si75": 1.56}, "bonded_neighbours_Å": {"Si75": "F90 1.56, O89 1.61, O80 1.61, O73 1.61", "F90": "Si75 1.56"}, "bader_charges_e": {"Si75": 3.37, "F90": -0.85}, "gap_eV": {"r²SCAN+rVV10": 6.57, "HSE06-D3(BJ)": 7.71}, "band_edges_from_the_vacuum_eV": {"r²SCAN+rVV10": {"highest_filled": -9.01, "lowest_empty": -2.44}, "HSE06-D3(BJ)": {"highest_filled": -9.99, "lowest_empty": -2.28}}, "dipole_e_Å": -1.03}, {"state": "the arriving gas", "is": "a molecule of SOCl₂", "lengths_Å": {"S96–Cl98": 2.09}, "bonded_neighbours_Å": {"S96": "O97 1.44, Cl98 2.09, Cl99 2.09", "Cl98": "S96 2.09"}, "bader_charges_e": {"S96": 1.76, "Cl98": -0.27}, "homo_lumo_gap_eV": {"r²SCAN+rVV10": 4.44, "HSE06-D3(BJ)": 5.38}}, {"state": "the adsorbed complex", "is": "a minimum off the path, the lowest that was found with the gas whole, which may lie at another site", "energy_eV": -0.48, "lengths_Å": {"S96–Cl98": 2.1, "S96–O56": 3.3, "S96–F91": 3.36}, "bonded_neighbours_Å": {"O56": "Si41 1.62, Si62 1.62", "F91": "Si71 1.57", "S96": "O97 1.44, Cl99 2.10, Cl98 2.10", "Cl98": "S96 2.10"}, "bader_charges_e": {"O56": -1.68, "F91": -0.86, "S96": 1.76, "Cl98": -0.27, "sum over the atoms from the gas": 0.02}, "gap_eV": {"r²SCAN+rVV10": 4.37, "HSE06-D3(BJ)": 5.35}, "dipole_e_Å": -1.16}, {"state": "the path's start", "is": "a minimum", "energy_eV": -0.42, "lengths_Å": {"Cl98–Si75": 4.56, "S96–F90": 3.67, "S96–Cl98": 2.08, "F90–Si75": 1.57}}, {"state": "the saddle", "is": "a saddle", "energy_eV": 1.82, "lengths_Å": {"Cl98–Si75": 2.1, "S96–F90": 2.0, "S96–Cl98": 2.64, "F90–Si75": 2.22}, "angles_deg": {"S96–Cl98–Si75": 96, "F90–Si75–Cl98": 79, "Cl98–S96–F90": 71, "Si75–F90–S96": 114}, "imaginary_wavenumber_per_cm": 204, "bonded_neighbours_Å": {"Si75": "O89 1.61, O73 1.61, O80 1.64, Cl98 2.10, F90 2.22", "F90": "S96 2.00, Si75 2.22", "S96": "O97 1.43, F90 2.00, Cl99 2.11", "Cl98": "Si75 2.10"}, "bader_charges_e": {"Si75": 3.3, "F90": -0.71, "S96": 1.95, "Cl98": -0.61}, "gap_eV": {"r²SCAN+rVV10": 2.49, "HSE06-D3(BJ)": 3.54}, "dipole_e_Å": -0.69}, {"state": "the path's end", "is": "a minimum", "energy_eV": 0.09, "lengths_Å": {"Cl98–Si75": 2.01, "S96–F90": 1.63, "S96–Cl98": 4.35, "F90–Si75": 3.1}, "bonded_neighbours_Å": {"Si75": "O89 1.61, O73 1.62, O80 1.62, Cl98 2.01", "F90": "S96 1.63", "S96": "O97 1.43, F90 1.63, Cl99 2.07", "Cl98": "Si75 2.01"}, "bader_charges_e": {"Si75": 3.3, "F90": -0.69, "S96": 2.18, "Cl98": -0.77}, "gap_eV": {"r²SCAN+rVV10": 5.21, "HSE06-D3(BJ)": 6.29}, "dipole_e_Å": -1.02}, {"state": "the surface after the step", "is": "a minimum", "lengths_Å": {"Cl98–Si75": 2.01}, "bonded_neighbours_Å": {"Si75": "O89 1.61, O80 1.62, O73 1.62, Cl98 2.01", "Cl98": "Si75 2.01"}, "bader_charges_e": {"Si75": 3.3, "Cl98": -0.77}, "gap_eV": {"r²SCAN+rVV10": 6.57, "HSE06-D3(BJ)": 7.49}, "band_edges_from_the_vacuum_eV": {"r²SCAN+rVV10": {"highest_filled": -8.92, "lowest_empty": -2.36}, "HSE06-D3(BJ)": {"highest_filled": -9.68, "lowest_empty": -2.19}}, "dipole_e_Å": -0.96}, {"state": "the leaving gas", "is": "a molecule of SOClF", "lengths_Å": {"S96–F90": 1.61}, "stiff_vibrations_per_cm": [1303], "bonded_neighbours_Å": {"F90": "S96 1.61", "S96": "O97 1.43, F90 1.61, Cl99 2.09"}, "bader_charges_e": {"F90": -0.67, "S96": 2.22}, "homo_lumo_gap_eV": {"r²SCAN+rVV10": 5.14, "HSE06-D3(BJ)": 6.18}}]}, "structures": {"about": "Positions in Å of the reacting groups and the atoms that hold them, with the vacuum along +z. The minima and saddles are r²SCAN+rVV10's. The slab is periodic in its plane, so two bonded atoms may be printed a cell apart.", "the path's start": "O73 2.76 8.63 15.13; Si75 1.76 7.43 15.52; O80 0.32 8.02 15.95; O89 1.57 6.38 14.32; F90 2.36 6.64 16.74; S96 1.69 3.14 15.88; O97 0.69 3.24 14.85; Cl98 0.76 3.55 17.69; Cl99 2.06 1.08 16.18", "the saddle": "O73 2.70 8.74 15.10; Si75 1.81 7.42 15.41; O80 0.41 8.06 15.99; O89 1.23 6.45 14.27; F90 3.67 6.45 14.70; S96 4.55 5.27 16.05; O97 4.11 4.08 15.41; Cl98 2.42 6.40 17.14; Cl99 5.03 4.63 18.01", "the path's end": "O73 2.69 8.62 15.06; Si75 1.70 7.43 15.54; O80 0.29 8.08 16.00; O89 1.38 6.41 14.33; F90 4.15 6.20 14.10; S96 5.19 4.95 13.97; O97 4.43 3.81 14.40; Cl98 2.51 6.42 17.07; Cl99 6.41 5.57 15.51"}, "notes_on_the_results": {"doubts": ["This is one patch of 1.5 nm² of one glass, whose sites differ from each other and from other patches'. It has strained small rings, and hollows about 5 Å deep. Its highest filled level lies at its back."]}, "run_times": ["search for a molecule's low forms with the learned potential OrbMol-v2, 2 runs (4 atoms): 10 to 12 s each on 8 vCPUs (AMD EPYC).", "search for the step's paths with the learned potential PET-MAD and D3(BJ) (99 atoms): 3,532 s on 16 vCPUs (Intel Xeon).", "r²SCAN+rVV10 relaxation, with the learned potential PET-MAD choosing the steps, 8 runs (95 to 99 atoms): 42 to 286 s each on 16 vCPUs (AMD EPYC, Intel Xeon).", "r²SCAN+rVV10 single point, with a search for lower electronic states, 11 runs (95 to 99 atoms): 45 to 299 s each on 16 vCPUs (AMD EPYC, AMD EPYC 9755, Intel Xeon).", "r²SCAN+rVV10 relaxation of a molecule in the DFT code, with the learned potential PET-MAD choosing the steps, 3 runs (4 atoms): 13 to 17 s each on 8 vCPUs (AMD EPYC).", "r²SCAN+rVV10 single point of a molecule in the DFT code, with a search for lower electronic states, 5 runs (4 atoms): 19 to 64 s each on 8 vCPUs (AMD EPYC, AMD EPYC 9755).", "r²SCAN+rVV10 search for saddles and their ends in the DFT code, with the learned potential PET-MAD choosing the steps (99 atoms): 1,180 s on 16 vCPUs (AMD EPYC).", "rev-vdW-DF2 single point of a molecule in the DFT code, with a search for lower electronic states, 4 runs (4 atoms): 14 to 41 s each on 8 vCPUs (AMD EPYC).", "RPBE single point of a molecule in the DFT code, with a search for lower electronic states, 4 runs (4 atoms): 9 to 23 s each on 8 vCPUs (AMD EPYC).", "HSE06-D3(BJ) single point of a molecule in the DFT code, with a search for lower electronic states, 4 runs (4 atoms): 22 to 52 s each on 8 vCPUs (AMD EPYC).", "ωB97M-V single point of a molecule in the DFT code, with a search for lower electronic states, 4 runs (4 atoms): 43 to 164 s each on 8 vCPUs (AMD EPYC).", "rev-vdW-DF2 single point, with a search for lower electronic states, 3 runs (95 atoms): 32 to 65 s each on 16 vCPUs (AMD EPYC).", "RPBE single point, with a search for lower electronic states, 3 runs (95 atoms): 28 to 64 s each on 16 vCPUs (AMD EPYC, Intel Xeon).", "HSE06-D3(BJ) single point, with a search for lower electronic states, 2 runs (95 atoms): 13 s each on one H200.", "ωB97M-V single point, with a search for lower electronic states, 2 runs (95 atoms): 22 to 24 s each on one H200.", "rev-vdW-DF2 single points on 4 structures in the DFT code, with a search for lower electronic states (99 atoms): 186 s on 16 vCPUs (Intel Xeon).", "RPBE single points on 4 structures in the DFT code, with a search for lower electronic states (99 atoms): 256 s on 16 vCPUs (Intel Xeon).", "HSE06-D3(BJ) single points on 4 structures in the DFT code, with a search for lower electronic states (99 atoms): 53 s on one H100.", "ωB97M-V single points on 4 structures in the DFT code, with a search for lower electronic states (99 atoms): 105 s on one H100.", "r²SCAN+rVV10 force constants by finite differences in the DFT code, 5 runs (95 to 99 atoms): 213 to 1,439 s each on 16 vCPUs (AMD EPYC, Intel Xeon).", "r²SCAN+rVV10 force constants by finite differences in the DFT code, 2 runs (4 atoms): 74 to 127 s each on 8 vCPUs (AMD EPYC).", "search for bound states with the learned potential PET-MAD and D3(BJ) (99 atoms): 323 s on 16 vCPUs (AMD EPYC).", "search for low forms with the learned potential PET-MAD and D3(BJ) (95 atoms): 920 s on 16 vCPUs (Intel Xeon).", "HSE06-D3(BJ) single point, with a search for lower electronic states (95 atoms): 477 s on 16 vCPUs (Intel Xeon).", "ωB97M-V single point, with a search for lower electronic states (95 atoms): 462 s on 16 vCPUs (AMD EPYC).", "r²SCAN+rVV10 relaxation of a molecule in the DFT code, with the learned potential OrbMol-v2 choosing the steps, 2 runs (4 atoms): 31 to 32 s each on 16 vCPUs (AMD EPYC).", "single points of a molecule or a capped cluster in HSE06-D3(BJ), ωB97M-V, r²SCAN+rVV10, in a triple-zeta basis, in the DFT code, 7 runs (4 to 12 atoms): 7 to 53 s each on 8 vCPUs (AMD EPYC 9755, Intel Xeon).", "CCSD(T) of a molecule or a capped cluster in a triple-zeta basis, with MP2 in a quadruple-zeta one, in the DFT code, 4 runs (4 to 8 atoms): 9 to 79 s each on 8 vCPUs (AMD EPYC, AMD EPYC 9755, Intel Xeon).", "CCSD(T) of a molecule or a capped cluster in a triple-zeta basis, with MP2 in a quadruple-zeta one, in the DFT code, 3 runs (12 atoms): 37 to 93 s each on 16 vCPUs (AMD EPYC, AMD EPYC 9755, Intel Xeon 6975P-C)."]}